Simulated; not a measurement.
{"formula": "SrIrSn5", "space_group": "P4/mmm", "property": "optical response and colour of a metal", "method": {"name": "r²SCAN", "program": "dft", "known_error": "In our tests on 21 metals, its reflectance near 633 nm missed the measured one by 4 percentage points in the median, but by 19 to 28 in copper, TiN and AuAl₂, and in an earlier test by 38 in VN."}, "notes": ["The spectrum is that of independent particles, without local fields or spin–orbit coupling. The free electrons' damping isn't calculated, but taken as 0.1 eV. The transitions between bands are smeared by 0.1 eV, and their lifetimes, which would smooth peaks and dips, are left out.", "A reflectance is a flat surface's at normal incidence, and the colour is that of its mirror reflection in daylight. They and ε are means over polarisations. The film is free-standing and has that mean ε, and the sunlight is AM1.5G. The sphere is far smaller than the wavelength, and a value for a range is a mean over photon energy.", "The lowest plasmon is taken as the first energy at which ε₁ rises through zero with an ε₂ under 2, or under 5 if that zero is sharp. The strongest peak of energy loss can lie far higher. Over 8 eV ε₁ often grazes zero, so the plasmon can be many eV wide, and another zero could have counted. Its energy hasn't been tested against measurement.", "The remaining notes are on the crystal's structure and ground state.", "r²SCAN puts grey tin, the reference for Sn, about 0.1 eV per atom too far below white tin, the metal (against the real difference in Mehl et al., arXiv:2010.07168). So a metal's formation energy can be about 0.1 eV too high for each Sn atom, as our fit to measured intermetallics also finds, with a wide scatter. That changes its energy above the hull only where elemental Sn is a competing phase."], "structure": {"cell": {"a": 4.728, "c": 7.886}, "sites": [["Sr", "1a", 0, 0, 0], ["Ir", "1b", 0, 0, 0.5], ["Sn", "1c", 0.5, 0.5, 0], ["Sn", "4i", 0, 0.5, 0.3086]], "relaxed_in": "r²SCAN", "starting_structure": "a calculated one from the Alexandria database"}, "values": {"unscreened_plasma_energy_of_free_electrons_eV": 4.01, "least_unscreened_plasma_energy_over_polarisations_eV": 3.87, "polarisation_of_plasmon_and_onset": "none, as they are those of the mean ε", "lowest_plasmon_eV": 13.81, "interband_onset_eV": null, "reflectance_percent": {"450 nm": 60, "550 nm": 58, "633 nm": 60, "650 nm": 60}, "permittivity_at_633_nm": {"ε1": -2.4, "ε2": 26}, "interband_ε2": {"0.5 eV": 70, "0.75 eV": 55, "1 eV": 47, "1.25 eV": 36, "1.5 eV": 29, "2 eV": 25, "3 eV": 17, "5 eV": 6.6}, "plasmonic_quality_−ε1/ε2_at_633_nm": 0.09, "colour_CIELAB": {"L*": 81, "a*": 1, "b*": -1, "C*": 1}, "sunlight_absorbed_by_an_opaque_piece_percent": 38, "daylight_through_a_10_nm_film_percent": 18, "width_of_hyperbolic_range_eV": 0.0, "absorption_of_a_small_sphere_in_water_um2_per_um3": {"400 to 700 nm": 12, "700 to 1350 nm": 4.3}, "mean_interband_ε2_from_800_to_2500_nm": 46}, "ground_state": {"method": "r²SCAN", "program": "dft", "energy_above_hull_meV_per_atom": 101, "magnetic_order": "none"}, "notes_on_the_results": {"notes": ["The free electrons' plasma energy is 4.01 eV (4.1 across c and 3.9 along c). With the transitions between bands, the lowest plasmon lies at 13.81 eV, where the mean ε₁ rises through zero and ε₂, with the free electrons' part, is 0.53.", "The mean ε₂ of the transitions between bands is already over 1 at 0.3 eV, the lowest energy that is looked at, so no onset is given. A clear window, in which it stays under 1 just above the plasmon, is looked for only where the plasmon lies under 5 eV.", "The absorption of a small sphere of it in water has no strong, clear peak between 0.5 and 5 eV, but rises to 78 μm² per μm³ by 5 eV. The sphere's plasmon needs ε₁ near −3.5 and a small ε₂.", "From 0.58 eV to 0.98 eV, ε₁ is negative for one polarisation and positive for another, and that is the widest of several such stretches. But to count as hyperbolic it has to be larger in size than ε₂ in both, and no such range is 0.05 eV wide. Within that stretch it comes nearest at 0.83 eV, where ε is −10 + 54i across c and 11 + 61i along c."]}, "run_times": {"this_property": ["r²SCAN single point with independent-particle optics (7 atoms, 384 k-points, 192-point k-mesh for the optics, 109 bands, k·p interpolation between the k-points): 74 s on 4 vCPUs (Intel Xeon)."]}}